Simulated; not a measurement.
{"formula": "AgSc5Te8", "space_group": "F-43m", "property": "Bader charges", "method": {"name": "r²SCAN+rVV10, with Bader's analysis of the density", "program": "our DFT code", "known_error": "In our tests on over 100 crystals, our DFT code's and VASP's mean charges of an element differed by 0.01 e in the median, and by about 0.3 e at most, in perchlorates, where our DFT code's match a calculation with all the electrons."}, "notes": ["Sites are numbered by element in the order of the structure's list, and are given only where an element's atoms differ by 0.05 e or more.", "A Bader charge is not an oxidation state: in a salt it's usually smaller, and in an alloy it also counts how the atoms share the space.", "Our own script averages the atoms' charges, and gives any maximum of the density on a bond between two like atoms of a non-metal or metalloid to those atoms.", "The values leave out spin–orbit coupling.", "The remaining notes are on the crystal's structure and ground state.", "r²SCAN+rVV10 puts Cu's and Ag's filled d levels too high, so such a compound's gap is typically 0.6 to 1.1 eV too narrow, and can close.", "With spin–orbit coupling a gap in r²SCAN+rVV10 is usually too narrow, so it needn't be nearer the real one than the gap without."], "structure": {"cell": {"a": 12.068}, "sites": [["Ag", "4a", 0, 0, 0], ["Sc", "4c", 0.25, 0.25, 0.25], ["Sc", "16e", 0.6305, 0.6305, 0.6305], ["Te", "16e", 0.3831, 0.3831, 0.3831], ["Te", "16e", 0.8686, 0.8686, 0.8686]], "relaxed_in": "r²SCAN+rVV10", "starting_structure": "a calculated one from the Alexandria database"}, "values": {"mean_charges_e": {"Ag": 0.19, "Sc": 1.7, "Te": -1.09}, "charges_of_unlike_sites_e": {"Te1": -1.17, "Te2": -1.0}, "mean_basin_volumes_Å3": {"Ag": 25.0, "Sc": 12.4, "Te": 44.1}}, "ground_state": {"method": "r²SCAN+rVV10", "program": "our DFT code", "energy_above_hull_meV_per_atom": 65, "magnetic_order": "none"}, "run_times": {"this_property": ["Our DFT code, r²SCAN+rVV10 single point with Bader charges (14 atoms, 5×5×5 k-mesh): 44 s on 4 vCPUs (AMD EPYC)."]}}